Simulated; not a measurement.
{"formula": "Sc5Bi3S", "space_group": "P6_3/mcm", "property": "surface energy and work function", "of": {"face": "(0 0 0 1)", "termination": "half a plane of Sc2S, with Sc3Bi3 at 1.57 Å beneath it as cut"}, "method": {"name": "r²SCAN on a slab", "program": "dft", "known_error": "In our r²SCAN tests on four faces of Fe and Ni, work functions were 0.25 to 1.0 eV too low, and Fe's mean surface energy matched measurement; other magnets' are untested."}, "notes": ["The slab was started in the crystal's magnetic order, and no other was tried at the face.", "The surface stress is rough: in our test on one face of a metal, it went from 0.8 to 1.9 N/m with the mesh and the thickness.", "The moments are sizes, for each element's outermost atoms, however deep those lie. Each is within a sphere whose radius is about 0.4 of its atom's shortest bond, so a change in that bond at the face changes the value by that alone.", "The cut leaves half of one plane on each side, and a face that ends in a whole plane can have very different values.", "The cut breaks 18.6 Sc–Bi (3.08 to 3.40 Å), 12.4 Sc–Sc (3.14 to 3.68 Å) and 4.6 Sc–S (2.63 Å) bonds per nm², for the two new faces together.", "The slab is bare and stoichiometric. A learned potential (PET-OMat) chose its cut and starting positions, from which r²SCAN relaxed it. A reconstruction may have been missed, and no other thickness was tried.", "The values leave out spin–orbit coupling."], "caution": "The crystal's structure or ground state is in some doubt; see the notes after the results.", "values": {"surface_energy_J_per_m2": 0.82, "work_function_eV": 3.11, "tensile_surface_stress_averaged_over_directions_N_per_m": 0.8, "outer_atoms_move_out_from_slab_middle_A": {"Sc": -0.21, "S": -0.1}, "moment_within_spheres_of_topmost_atoms_μB": {"Sc": 0.67}, "their_moment_within_spheres_in_the_crystal_μB": {"Sc": 0.32}}, "structure": {"cell": {"a": 8.64, "c": 6.271}, "sites": [["Sc", "4d", "1/3", "2/3", 0], ["Sc", "6g", 0.2447, 0, 0.25], ["Bi", "6g", 0.6021, 0, 0.25], ["S", "2b", 0, 0, 0]], "relaxed_in": "r²SCAN", "starting_structure": "a guess, made by putting other elements into another crystal's structure, and relaxing or resizing it with learned potentials", "slab": {"atoms": 72, "thickness_A": 12.5, "surface_cell": {"a": 8.64, "b": 14.97, "gamma": 90.0}}}, "ground_state": {"method": "r²SCAN", "program": "dft", "energy_above_hull_meV_per_atom": 18, "magnetic_order": "ferromagnetic", "kind_of_order_is_decided_in_this_method": false}, "notes_on_the_results": {"notes": ["Another cut of this face gives 0.89 J/m², as the mean of its two sides.", "Another cut of this face gives 0.83 J/m², as the mean of its two sides.", "The remaining notes are on the crystal's structure and ground state.", "The magnetic order is undecided, since the lowest states are too close to rank with confidence. DFT often gives a metal weak moments that the real one lacks, so this one's may not be real."]}, "run_times": {"this_property": ["The learned potential PET-OMat, first guess at the structure, which DFT may not use (18 atoms): 9 s on 4 vCPUs (AMD EPYC).", "The learned potential PET-OMat, screening and relaxations of candidate slabs, 3 runs (at most 96 atoms): from 48 s (1 face) to 85 s (12 faces) on 16 vCPUs, summing to 3.4 min.", "r²SCAN relaxation in a fixed cell, 5 runs (spin-polarised, cell with vacuum): from 91 s (36 atoms, 30 k-points, 4 steps) to 8.5 min (90 atoms, 12 k-points, 6 steps) on 16 vCPUs (AMD EPYC), summing to 20 min.", "r²SCAN single point, 9 runs (spin-polarised): from 48 s (18 atoms, 539 k-points) to 9.2 min (90 atoms, 24 k-points, cell with vacuum) on 16 vCPUs (AMD EPYC), summing to 37 min.", "Together these used 16 vCPU-hours.", "These runs were for 5 cuts of its faces together."]}}